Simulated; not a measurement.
{"formula": "Be2Cm2GeO7", "space_group": "P-42_1m", "property": "band gap", "method": {"name": "HSE06, without phonons or spin–orbit coupling, but for the values that name the coupling", "program": "dft", "known_error": "We have no test on such magnets, and in our tests on four magnetic dioxides of actinides HSE06 missed the measured gap by 0.3 eV on average."}, "notes": ["That is with the moments along c, and is only an estimate, since a magnet's band edges may be other states in the two methods.", "The remaining notes are on the crystal's structure and ground state.", "Nearly all the compounds of Cm from which the hull is built are copies of like elements' compounds, so a missing competing phase is likelier than usual.", "r²SCAN can choose the wrong magnetic order, or give one to a crystal that really has none."], "structure": {"cell": {"a": 7.549, "c": 4.882}, "sites": [["Be", "4e", 0.1342, 0.6342, 0.0417], ["Cm", "4e", 0.3412, 0.8412, 0.4958], ["Ge", "2a", 0, 0, 0], ["O", "2c", 0, 0.5, 0.1713], ["O", "4e", 0.1426, 0.6426, 0.7184], ["O", "8f", 0.0786, 0.8273, 0.2055]], "relaxed_in": "r²SCAN", "starting_structure": "a guess, made by putting other elements into another crystal's structure, with its cell estimated from like compounds, by learned potentials and a fit to DFT's volumes"}, "values": {"band_gap_eV": 5.22, "gap_type": "indirect", "valence_top_at": "Z", "conduction_bottom_at": "Γ", "least_direct_gap_eV": 5.45, "least_direct_gap_at": "Γ", "band_gap_with_spin_orbit_eV": 4.72}, "ground_state": {"method": "r²SCAN", "program": "dft", "energy_above_hull_meV_per_atom": 0, "band_gap_eV": 3.88, "band_gap_with_spin_orbit_eV": 3.38, "magnetic_order": "antiferromagnetic"}, "notes_on_the_results": {"notes": ["The gap with spin–orbit coupling is HSE06's, less the 0.50 eV that the coupling takes from the gap in r²SCAN on this structure."]}, "run_times": {"this_property": ["HSE06 single point with band energies (24 atoms, 36 k-points, bands at 8 k-points, spin-polarised): 3.9 min on 16 vCPUs (AMD EPYC)."]}}